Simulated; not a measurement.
{"formula": "Na4Sr2SiP4", "space_group": "Cc", "property": "orbital make-up of the electronic states", "method": {"name": "r²SCAN, with Löwdin's projections of the states", "program": "our DFT code", "known_error": "In our tests on 61 crystals, our DFT code and VASP agreed within 0.05 eV on a centre and 1 point on a share nine times in ten, but another choice of orbitals often changes a share by 10 to 60% of itself, and typically moves a centre by 0.1 eV, or by 0.3 for an early metal's d and 0.7 for a metal's p."}, "notes": ["Our DFT code projects the states on free atoms' orbitals, made orthogonal by Löwdin's method, and our own script averages over energy, so counts and shares are approximate.", "A shell's centre is the mean energy of the middle 80% of its filled states, over all its element's atoms, and its marks are the means around their 10% and 90% points. Its count includes its share of the bonds, so a formally empty shell has one too.", "Energies are from the valence-band top, and states are counted down to −17 eV. A shell may have gaps between its marks, so its centre is a mean and needn't be a level. Weight in a distant band can pull a mark far out, and the centre too.", "The shares of the highest filled and the lowest empty state are means over any states that are degenerate with them. Those within 0.3 eV can differ, since a flatter band nearby can outweigh that state.", "The empty d shell of Sr is projected on for the shares, and not for the counts.", "The d shell of Sr is wide enough to take in part of the neighbours' states, so its weight in the filled states can be too high.", "The remaining notes are on the crystal's structure and ground state.", "The gap in r²SCAN is typically 20 to 30% too narrow, by our tests."], "caution": "Some of these results are doubtful; see the notes after them.", "structure": {"cell": {"a": 9.253, "b": 16.032, "c": 7.284, "beta": 90.68}, "sites": [["Na", "4a", 0, 0.0712, 0], ["Na", "4a", 0.0854, 0.4231, 0.5352], ["Na", "4a", 0.0846, 0.2359, 0.699], ["Na", "4a", 0.301, 0.3542, 0.0236], ["Sr", "4a", 0.0038, 0.2608, 0.1962], ["Sr", "4a", 0.2892, 0.0264, 0.6943], ["Si", "4a", 0.2989, 0.1673, 0.3104], ["P", "4a", 0.0884, 0.0985, 0.4012], ["P", "4a", 0.2912, 0.3018, 0.4074], ["P", "4a", 0.2936, 0.1629, 0.9937], ["P", "4a", 0.5001, 0.0969, 0.4147]], "relaxed_in": "r²SCAN", "starting_structure": "a calculated one from the Materials Project"}, "values": {"filled_shells": {"Si 3p": {"electrons_per_atom": 2.5, "centre_eV": null, "lower_mark_eV": null, "upper_mark_eV": -2.5}, "P 3p": {"electrons_per_atom": 4.6, "centre_eV": -1.33, "lower_mark_eV": -3.5, "upper_mark_eV": -0.2}}, "shares_within_0.3_eV_of_the_valence_band_top_percent": {"P 3p": 88, "Sr 4d": 7, "the rest": 5}, "shares_within_0.3_eV_of_the_conduction_band_bottom_percent": {"P 3p": 11, "Sr 4d": 9, "Si 3p": 5, "the rest": 75}, "shares_of_the_highest_filled_state_percent": {"P 3p": 90, "Sr 4d": 6, "the rest": 3}, "shares_of_the_lowest_empty_state_percent": {"Sr 4d": 9, "P 3p": 6, "Si 3p": 5, "the rest": 81}}, "ground_state": {"method": "r²SCAN", "program": "our DFT code", "energy_above_hull_meV_per_atom": 0, "magnetic_order": "none"}, "notes_on_the_results": {"notes": ["Part of Si 3p lies far down, among the s bands, which pull its lower mark down to −9.2 eV, and can pull its centre too, which comes out at −4.98 eV, so neither is given as a value.", "The rest of the states lies in shells that aren't named, such as most elements' outer s, or in no orbital, as between the atoms. At the conduction-band bottom it is so large that the named shells are a poor description. Most metals' empty p shells aren't projected on, so their neighbours' counts and shares take in part of that weight."]}, "run_times": {"this_property": ["Our DFT code, r²SCAN single point with density of states, 2 runs (22 atoms, 36 k-points, 392-point k-mesh for the density of states): 2.2 to 2.9 min each on 16 vCPUs (Intel Xeon).", "Of these, the runs added for the analysis of the shells (methods run: r²SCAN) used 36 vCPU-minutes.", "Of these, the runs added for the analysis of the band edges (methods run: r²SCAN) used 46 vCPU-minutes.", "A calculation may also rest on runs that weren't added for it."]}}